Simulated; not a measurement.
{"formula": "Ba2PbPuO6", "space_group": "Fm-3m", "property": "orbital make-up of the electronic states", "method": {"name": "r²SCAN+U (U = 1 eV on Pu), with Löwdin's projections of the states", "program": "dft", "known_error": "We haven't tested it with a U on an f shell, and without a U another choice of orbitals often changes a share by 10 to 60% of itself, and typically moves a centre by 0.1 eV, or by 0.3 for an early metal's d and 0.7 for a metal's p."}, "notes": ["The DFT code projects the states on free atoms' orbitals, made orthogonal by Löwdin's method, and our own script averages over energy, so counts and shares are approximate.", "A shell's centre is the mean energy of the middle 80% of its filled states, over all its element's atoms, and its marks are the means around their 10% and 90% points. Its count includes its share of the bonds, so a formally empty shell has one too.", "What a shell has below the lowest energy that is counted, as in the 2s bands of N, O and F, is left out, so its count can be short.", "Energies are from the valence-band top, and states are counted down to −12 eV, or −17 for Ba 5p and Pb 6s. A shell may have gaps between its marks, so its centre is a mean and needn't be a level. Weight in a distant band can pull a mark far out, and the centre too.", "The U lowers the filled states of the shell that it acts on and raises the empty ones, so these figures depend on its size.", "In reality the 5f states of Pu are much changed by spin–orbit coupling and by correlation, which are left out, so their figures are only a rough guide.", "The shares of the highest filled and the lowest empty state are means over any states that are degenerate with them. Those within 0.3 eV can differ, since a flatter band nearby can outweigh that state.", "The rest of the states lies in shells that aren't named, such as most elements' outer s, or in no orbital, as between the atoms. Most metals' empty p shells aren't projected on, so their neighbours' counts and shares take in part of that weight.", "The empty d shell of Ba is projected on for the shares, and not for the counts.", "The d shells of Ba and Pu are wide enough to take in part of the neighbours' states, so their weight in the filled states can be too high.", "These states are calculated without spin–orbit coupling, which would split Ba 5p and Pb 6p.", "The remaining notes are on the crystal's structure and ground state.", "With spin–orbit coupling a gap in r²SCAN+U is usually too narrow, so it needn't be nearer the real one than the gap without.", "r²SCAN+U can choose the wrong magnetic order, or give one to a crystal that really has none."], "caution": "The crystal's structure or ground state is in some doubt; see the notes after the results.", "structure": {"cell": {"a": 8.706}, "sites": [["Ba", "8c", 0.25, 0.25, 0.25], ["Pb", "4a", 0, 0, 0], ["Pu", "4b", 0.5, 0.5, 0.5], ["O", "24e", 0.2479, 0, 0]], "relaxed_in": "r²SCAN+U (U = 1 eV on Pu)", "starting_structure": "a calculated one from the Open Quantum Materials Database"}, "values": {"filled_shells": {"Ba 5p": {"electrons_per_atom": 5.9, "centre_eV": -12.36, "lower_mark_eV": -12.5, "upper_mark_eV": -12.2}, "Pb 6s": {"electrons_per_atom": 0.9, "centre_eV": -7.79, "lower_mark_eV": -9.4, "upper_mark_eV": -6.8}, "Pb 6p": {"electrons_per_atom": 0.9, "centre_eV": -4.37, "lower_mark_eV": -4.9, "upper_mark_eV": -3.0}, "Pu 6d": {"electrons_per_atom": 1.5, "centre_eV": -3.55, "lower_mark_eV": -4.7, "upper_mark_eV": -2.8}, "Pu 5f": {"electrons_per_atom": 4.8, "centre_eV": -1.4, "lower_mark_eV": -3.3, "upper_mark_eV": -0.2}, "O 2p": {"electrons_per_atom": 4.9, "centre_eV": -2.78, "lower_mark_eV": -4.6, "upper_mark_eV": -1.5}}, "shares_within_0.3_eV_of_the_valence_band_top_percent": {"Pu 5f": 68, "O 2p": 28, "Ba 5d": 1, "the rest": 3}, "shares_within_0.3_eV_of_the_conduction_band_bottom_percent": {"Pu 5f": 69, "Pb 6s": 12, "O 2p": 11, "Pu 6d": 2, "Ba 5d": 1, "the rest": 6}, "shares_of_the_highest_filled_state_percent": {"Pu 5f": 71, "O 2p": 26, "the rest": 2}, "shares_of_the_lowest_empty_state_percent": {"Pu 5f": 87, "Pb 6s": 6, "O 2p": 4, "Ba 5d": 1, "the rest": 2}, "other_spins_edge_below_the_valence_band_top_eV": 1.23, "other_spins_edge_above_the_conduction_band_bottom_eV": 0.67, "top_and_bottom_have_opposite_spins": false}, "ground_state": {"method": "r²SCAN+U", "program": "dft", "energy_above_hull_meV_per_atom": 7, "magnetic_order": "ferromagnetic"}, "notes_on_the_results": {"notes": ["The highest energy at which Ba 5p holds most of the states is −12.23 eV, and the next band begins 3.95 eV above that.", "The remaining notes are on the crystal's structure and ground state.", "The ground state's moments on plutonium are the spins alone, without the orbital moments that spin–orbit coupling brings. The real moments on plutonium, and their order, may be quite different, or they may vanish.", "An order of the f orbitals strains the crystal by up to 0.4% and shifts atoms by up to 0.01 Å, which is averaged out in the structure that is given.", "The electrons with a U may settle in several states, and this is the lowest that a search found in this cell."]}, "run_times": {"this_property": ["r²SCAN+U single point with density of states, 2 runs (10 atoms, 5×5×5 k-mesh, 11×11×11 k-mesh for the density of states, spin-polarised): 34 to 35 s each on 16 vCPUs (Intel Xeon).", "Of these, the runs added for the analysis of the shells (methods run: r²SCAN+U) used 9.3 vCPU-minutes.", "Of these, the runs added for the analysis of the band edges (methods run: r²SCAN+U) used 9.1 vCPU-minutes.", "A calculation may also rest on runs that weren't added for it."]}}